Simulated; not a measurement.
{"formula": "PdCuZn2", "space_group": "Pmmn", "property": "Bader charges", "method": {"name": "r²SCAN, with Bader's analysis of the density", "program": "our DFT code", "known_error": "In our tests on over 100 crystals, our DFT code's and VASP's mean charges of an element differed by 0.01 e in the median, and by about 0.3 e at most, in perchlorates, where our DFT code's match a calculation with all the electrons."}, "notes": ["A Bader charge is not an oxidation state: in a salt it's usually smaller, and in an alloy it also counts how the atoms share the space.", "Our own script averages the atoms' charges, and gives any maximum of the density on a bond between two like atoms of a non-metal or metalloid to those atoms.", "Electrons between the atoms, as in an electride, count as an atom's unless the density has a maximum there."], "caution": "The crystal's structure or ground state is in some doubt; see the notes after the results.", "values": {"mean_charges_e": {"Pd": -0.62, "Cu": -0.01, "Zn": 0.32}, "mean_basin_volumes_Å3": {"Pd": 17.0, "Cu": 12.4, "Zn": 11.9}}, "structure": {"origin_choice": 2, "cell": {"a": 4.32, "b": 5.464, "c": 4.5}, "sites": [["Pd", "2a", 0.25, 0.25, 0.1853], ["Cu", "2b", 0.25, 0.75, 0.1904], ["Zn", "4e", 0.25, 0.4994, 0.689]], "relaxed_in": "r²SCAN", "starting_structure": "a calculated one from the Alexandria database"}, "ground_state": {"method": "r²SCAN", "program": "our DFT code", "energy_above_hull_meV_per_atom": 21, "magnetic_order": "none"}, "notes_on_the_results": {"notes": ["The remaining notes are on the crystal's structure and ground state.", "Another structure of this formula, one from Alexandria in space group P4/mmm, lies 6 meV per atom below the crystal."]}, "run_times": {"this_property": ["Our DFT code, r²SCAN single point with Bader charges (8 atoms, 864 k-points): 47 s on 4 vCPUs (Intel Xeon)."]}}